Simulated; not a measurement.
{"formula": "SrPb2O2Cl2", "space_group": "C2/m", "property": "one free layer's structure and bands, and the energy to peel it off the crystal", "method": {"name": "r²SCAN+rVV10, with HSE06 for the gap that is marked so", "program": "dft", "known_error": "In our tests its exfoliation energies lay within the wide scatter of measurements for three crystals and 35% under the one measurement for a fourth, the gaps of 11 monolayers were on average a fifth narrower than tunnelling spectra give on a substrate (which itself narrows them), and the ionisation energies of three dichalcogenides were within 0.15 eV of the usual values on a substrate, so that with the narrow gaps their affinities came out 0.4 to 0.6 eV too large, while wide-gap BN's ionisation energy was 1.5 eV too small. Those tests were all without HSE06."}, "notes": ["Here k is in the reciprocal vectors of the layer's cell.", "The layer's other figures leave out spin–orbit coupling.", "The layer was relaxed with about 14 Å of vacuum between its images, keeping its symmetry, and wasn't tested for distortions or unstable vibrations. Its cell is converged to about 0.3% by its stress, with any steps made between relaxations in fixed cells.", "The space group and the ground state are the bulk crystal's, as are the sizes of the errors in the later notes, though their warnings about the method hold for the layer too.", "The remaining notes are on the crystal's structure and ground state.", "The gap in r²SCAN+rVV10 is typically 20 to 30% too narrow, by our tests.", "With spin–orbit coupling a gap in r²SCAN+rVV10 is usually too narrow, so it needn't be nearer the real one than the gap without."], "caution": "Some of these results are doubtful; see the notes after them.", "values": {"exfoliation_energy_meV_per_Å2": 19.9, "exfoliation_energy_meV_per_atom": 74, "layer_band_gap_eV": 3.5, "layer_gap_is_direct": null, "layer_least_direct_gap_eV": 3.55, "layer_least_direct_gap_at": "k = (0, 0.5)", "layer_band_gap_hse06_eV": 4.1, "layer_band_gap_with_spin_orbit_eV": 3.32, "layer_ionisation_energy_eV": 6.4, "layer_electron_affinity_eV": 2.9, "layer_magnetic_order": "none", "layer_thickness_between_outermost_nuclei_Å": 3.91, "layer_strain_when_freed_percent": {"least": -0.5, "greatest": 0.4}, "layer_spacing_in_the_crystal_Å": 6.39, "shortest_contact_between_layers_Å": 3.58}, "structure": {"free_layer": {"layer_group_in_its_standard_setting": "c2/m11", "cell": {"a": 3.895, "b": 6.967, "gamma": 106.23}, "columns": ["element", "x", "y", "height_Å"], "atoms": [["Sr", 0.0, 0.0, 0.0], ["Pb", 0.7436, 0.4872, -1.493], ["Pb", 0.2564, 0.5128, 1.493], ["O", 0.1791, 0.3583, -0.485], ["O", 0.8209, 0.6417, 0.485], ["Cl", 0.4436, 0.8873, -1.956], ["Cl", 0.5564, 0.1127, 1.956]], "relaxed_in": "r²SCAN+rVV10"}, "bulk_crystal": {"cell": {"a": 13.445, "b": 3.88, "c": 8.109, "beta": 127.95}, "sites": [["Sr", "2a", 0, 0, 0], ["Pb", "4i", 0.1729, 0, 0.7656], ["O", "4i", 0.2051, 0, 0.075], ["Cl", "4i", 0.4307, 0, 0.6851]], "relaxed_in": "r²SCAN+rVV10", "starting_structure": "a calculated one, made by putting other elements into a structure from the Materials Project or the Crystallography Open Database and relaxing it with the learned potential PET-OMat"}}, "ground_state": {"method": "r²SCAN+rVV10", "program": "dft", "energy_above_hull_meV_per_atom": 37, "magnetic_order": "none"}, "notes_on_the_results": {"notes": ["The layer's gap comes out indirect, with its valence top at Γ and its conduction bottom at k = (0, 0.5), but by under 0.1 eV, too little for the method to settle.", "In HSE06, by the DFT code, at the same positions and without spin–orbit coupling, the layer's gap is 4.10 eV, direct or nearly so. The crystal's gap in HSE06 is 3.38 eV.", "In the DFT code's r²SCAN+rVV10, the layer's gap is 3.32 eV with spin–orbit coupling and 3.50 eV without.", "The shortest contact between the crystal's layers is Pb–Cl, which may be partly a chemical bond, unlike those in the van der Waals crystals of our tests."]}, "run_times": {"this_property": ["r²SCAN+rVV10 single point, 9 runs (7 atoms): from 7 s (15 k-points, cell with vacuum) to 22 s (180 k-points) on 4 vCPUs (Intel Xeon), summing to 2.5 min.", "r²SCAN+rVV10 single point, 4 runs (7 atoms, 180 k-points): 5 to 8 s each on 16 vCPUs, summing to 27 s.", "r²SCAN+rVV10 relaxation in a fixed cell, 4 runs (7 atoms, 36 k-points, cell with vacuum): from 7 s (4 steps) to 23 s (5 steps) on 16 vCPUs (Intel Xeon), summing to 64 s.", "r²SCAN+rVV10 single point with band energies, 2 runs (7 atoms, bands at 60 k-points, cell with vacuum): 12 s (24 k-points) and 14 s (36 k-points) on 16 vCPUs (Intel Xeon).", "r²SCAN+rVV10 single point with band energies, 2 runs (7 atoms, bands at 20 k-points, cell with vacuum): 22 s (36 k-points) and 22 s (24 k-points) on 4 vCPUs (Intel Xeon).", "HSE06 single point with band energies, 2 runs (7 atoms): 12 s (15 k-points, bands at 3 k-points, cell with vacuum) and 15 s (72 k-points, bands at 1 k-point) on 16 vCPUs (Intel Xeon).", "r²SCAN+rVV10+SOC single point with band energies, 2 runs (7 atoms, 15 k-points, cell with vacuum): 12 s (with a search for the band edges over many further k-points) and 16 s (bands at 12 k-points) on 16 vCPUs (Intel Xeon).", "Together these used 59 vCPU-minutes."]}}